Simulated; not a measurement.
{"material": "amorphous ZnSnO₃", "defect": "Ge in place of Zn", "method": "These results are calculated by density functional theory, in the hybrid HSE06 unless a key names another functional. The film is modelled by 6 periodic cells, with no surface, which were chosen from 8 for a low energy and a wide gap. First the learned potential PET-MAD-S 1.6 quenched them from the melt at about 60 K/ps, with springs to keep hot anions from pairing. r²SCAN then aged each by keeping whichever of over 100 local disturbances lowered it, and r²SCAN+rVV10 relaxed it to zero stress. Plain r²SCAN then relaxed its atoms once more. Each site is a random Zn atom of a cell. The film only relaxes about the defect, and isn't melted or annealed with it, so an impurity that was there during growth may be bonded otherwise. Our plane-wave PAW DFT code relaxed each charge at fixed volume and spin, first in r²SCAN (500 eV) from distorted starts and from the neighbouring charges' structures, and then in HSE06 (450 eV) from the best of those, at the k-point (¼, ¼, ¼), with Γ too for the band edges. Spin–orbit coupling and zero-point motion are left out. Charged cells have Kumagai and Oba's correction, and vertical levels that of Gake et al., both in our own code, with the film's dielectric constants from perturbation theory in r²SCAN, at Γ in one to three of its cells. A carrier that is trapped away from the defect gets a point charge of its own, even in a neutral cell. Where such a neutral has one pair and no spin, the defect's point charge is shifted by the dipole of the ions' moves. With a distant carrier the correction is rough, and can be off by more than the error stated below.", "known_error": "In our tests, mostly on vacancies, H and main-group guests in oxides and nitrides, a site's thermodynamic level in HSE06 moved by 0.05 eV in VASP at the same structures (root mean square), by 0.2 in a cell four times as large, and by 0.2 with 60% more starts, which moved a mean of six sites by 0.1. Most hardly moved, and a few by 1 eV or more. Those starts moved HSE06's vertical levels by 0.4 eV, and formation energies in both HSE06 and r²SCAN by 0.2, apart from two sites in Si₃N₄. Where we compared them, HSE06's gaps of such cells lay from about 1.5 eV under measured ones (SiO₂ and AlN) to about 1 over (Nb₂O₅), so whether a level near an edge is in a real film's gap isn't settled.", "check_against_measurements": "In HSE06, eleven vertical levels in amorphous oxides were 0.9 eV from measured absorption, photoemission and detrapping energies (root mean square), which misses our bar of 0.6, though an absorption also has the attraction that these leave out. The error in a change was 1.2 eV, against 2.1 for predicting none. HSE06's thermodynamic levels in two silicate glasses failed against redox potentials in melts: under 80% of pairs were in order, and changes were worse than predicting none. A melt compensates each charge and these cells don't, and the errors follow the defect's charge, by about 1 eV for each unit.", "definitions": "A level is the Fermi level at which two relaxed charges are equal in energy, whatever barrier lies between them. A vertical level keeps the atoms of its first charge, and has no attraction between electron and hole. Each method's edges are its own highest filled and lowest empty levels of the same cell with nothing added. They can be tail states, and they and the film's own traps can lie on the miscoordinated atoms that a fast quench leaves. U is the level at which a charge gains an electron less that at which it loses one. It is given only at sites where every carrier is on or beside the defect, and the spin on the Ge changes in both steps with no bond between anions made or broken, so its mean needn't be the difference of the mean levels. A carrier counts as spread if under about half of it lies in a sphere of 15 atoms' volume. So small a cell can't hold a shallow, hydrogen-like state. A state with no unpaired electron is spin-restricted. Each method has its own state of each charge, which is the lowest that it found before any correction, except that one with a spread carrier has to be 0.7 eV lower to count, and one with a carrier trapped elsewhere 0.5 eV. Charges that weren't tried can be lower, as the film itself can trap further carriers. A bond is any contact within 0.45 Å of the covalent radii's sum that no third atom bridges at over 80°. But two cations, or two anions, that have two N or O neighbours in common count as bonded only if they share a filled orbital near the gap. Formation energies have the Fermi level at the method's own valence edge, and exchange atoms with Ge and hcp Zn. They leave out what the glass itself gained, where undoing the defect shows a gain. If the Ge held all the change, its formal valence would be the charge plus 2.", "charges_tried": ["+2", "+1", "0", "−1"], "sites": 6, "levels": [{"charges": "+2/+1", "above_valence_edge_in_hse06_ev": null, "below_conduction_edge_in_hse06_ev": null, "above_valence_edge_by_site_in_hse06_ev": [null, null, null, null, null, null], "notes_on_hse06": ["At all 6 sites there is no value, as a carrier is spread over the cell at charge +1."]}, {"charges": "+1/0", "above_valence_edge_in_hse06_ev": null, "below_conduction_edge_in_hse06_ev": null, "above_valence_edge_by_site_in_hse06_ev": [null, null, null, null, null, null], "notes_on_hse06": ["At 4 of the 6 sites there is no value, as a carrier is spread over the cell at charge +1.", "At 2 of the 6 sites there is no value, as a carrier is spread over the cell at charge +1 and 0."]}, {"charges": "0/−1", "above_valence_edge_in_hse06_ev": null, "below_conduction_edge_in_hse06_ev": null, "above_valence_edge_by_site_in_hse06_ev": [null, null, null, null, null, null], "notes_on_hse06": ["At 4 of the 6 sites there is no value, as a carrier is spread over the cell at charge −1.", "At 2 of the 6 sites there is no value, as a carrier is spread over the cell at charge 0 and −1."]}, {"charges": "+2/0", "above_valence_edge_in_hse06_ev": {"mean": 2.69, "standard_deviation": 0.18, "sites": 4}, "below_conduction_edge_in_hse06_ev": {"mean": -0.19, "standard_deviation": 0.1, "sites": 4}, "above_valence_edge_by_site_in_hse06_ev": [2.6, null, 2.57, null, 2.62, 2.96], "above_valence_edge_where_all_carriers_are_on_or_beside_the_defect_in_hse06_ev": {"mean": 2.59, "standard_deviation": 0.02, "sites": 2}, "above_valence_edge_in_r2scan_ev": {"mean": 1.73, "standard_deviation": 0.2, "sites": 4}, "notes_on_hse06": ["At 4 of the 6 sites it lies above the conduction edge, so charge 0 is at best metastable.", "At 2 of the 6 sites there is no value, as a carrier is spread over the cell at charge 0.", "At 2 of the 6 sites a carrier lies mainly on the film's atoms beyond the defect's first neighbours at charge 0, in a trap that the film has anyway or that the defect made."]}], "vertical_levels": [{"from_charge": "0", "to_charge": "+1", "above_valence_edge_in_hse06_ev": {"mean": 0.29, "standard_deviation": 0.02, "sites": 2}, "below_conduction_edge_in_hse06_ev": {"mean": 2.16, "standard_deviation": 0.05, "sites": 2}, "above_valence_edge_by_site_in_hse06_ev": [0.27, null, 0.31, null, null, null], "notes_on_hse06": ["At 4 of the 6 sites there is no value, as a carrier lay away from the defect, the orbital nearest the gap wasn't the defect's, the changed state wasn't found on it, or a calculation failed. Any mean leaves such sites out."]}], "states_in_hse06": [{"charge": "+2", "sites_where_it_is_the_lowest_of_the_charges_tried_somewhere_in_the_gap": 6, "sites_by_unpaired_electrons": {"0": 6}, "bonds_of_the_added_Ge": {"O": {"mean_number": 4.3, "mean_length_angstrom": 1.8}}, "formation_energy_in_r2scan_ev": {"mean": -2.76, "standard_deviation": 0.59, "sites": 6}}, {"charge": "+1", "sites_by_where_its_carriers_lie": {"some spread over the cell": 6}, "sites_where_it_is_the_lowest_of_the_charges_tried_somewhere_in_the_gap": 0}, {"charge": "0", "sites_by_where_its_carriers_lie": {"on or beside the defect": 2, "some spread over the cell": 2, "some trapped elsewhere in the film": 2}, "sites_where_it_is_the_lowest_of_the_charges_tried_somewhere_in_the_gap": 0, "sites_by_unpaired_electrons": {"0": 4}, "the_guests_spin_and_bonds_are_of": "the 2 of these sites with no carrier elsewhere", "bonds_of_the_added_Ge": {"O": {"mean_number": 3.0, "mean_length_angstrom": 1.95}, "Sn": {"mean_number": 0.5, "mean_length_angstrom": 3.04}}, "formation_energy_in_r2scan_ev": {"mean": 0.88, "standard_deviation": 0.3, "sites": 4}}, {"charge": "−1", "sites_by_where_its_carriers_lie": {"some spread over the cell": 6}, "sites_where_it_is_the_lowest_of_the_charges_tried_somewhere_in_the_gap": 0}], "film": {"cells": 6, "atoms_in_a_cell": {"O": 63, "Sn": 21, "Zn": 21}, "atoms_of_all_its_cells_by_number_of_bonds_in_r2scan": {"O": {"2": 3, "3": 251, "4": 124}, "Sn": {"4": 1, "5": 35, "6": 90}, "Zn": {"3": 5, "4": 87, "5": 31, "6": 3}}, "density_in_r2scan_rvv10_g_per_cm3": 6.31, "static_dielectric_constant_in_r2scan": 15.21, "electronic_dielectric_constant_in_r2scan": 4.31, "gap_in_hse06_ev": 2.5, "gap_in_r2scan_ev": 1.29, "cells_found_to_trap_one_hole_stably_with_nothing_added_in_hse06": "6 of 6", "level_of_that_hole_above_valence_edge_in_hse06_ev": {"mean": 0.72, "standard_deviation": 0.16, "sites": 6}, "cells_found_to_trap_one_electron_stably_with_nothing_added_in_hse06": "0 of 6"}, "run_times": ["a batch of r²SCAN relaxations in our DFT code, 89 runs (105 atoms): 14 to 1,623 s each on 16 vCPUs (AMD EPYC, Intel Xeon).", "a batch of r²SCAN single points in our DFT code, 6 runs (105 atoms): 11 to 14 s each on 16 vCPUs (AMD EPYC).", "a batch of HSE06 relaxations in our DFT code, 37 runs (105 atoms): 92 to 1,019 s each on 16 vCPUs (AMD EPYC).", "a batch of HSE06 single points in our DFT code, 8 runs (105 atoms): 33 to 235 s each on 16 vCPUs (AMD EPYC)."]}